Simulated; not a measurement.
{"formula": "AgMg(SO4)2", "space_group": "P-1", "property": "band gap", "method": {"name": "HSE06, without phonons or spin–orbit coupling", "program": "dft", "known_error": "We have no test on such magnets, and in our tests on 44 magnetic insulators of 3d metals HSE06 missed the measured gap by 0.7 eV on average."}, "notes": ["Whether the gap is direct is judged in the zone of the magnetic cell, which is twice as large as the crystal's primitive cell and folds its bands.", "The remaining notes are on the crystal's structure and ground state.", "r²SCAN can choose the wrong magnetic order, or give one to a crystal that really has none."], "structure": {"cell": {"a": 4.809, "b": 4.98, "c": 7.31, "alpha": 77.04, "beta": 72.36, "gamma": 61.81}, "sites": [["Ag", "1a", 0, 0, 0], ["Mg", "1h", 0.5, 0.5, 0.5], ["S", "2i", 0.2398, 0.2115, 0.2541], ["O", "2i", 0.0587, 0.5428, 0.6529], ["O", "2i", 0.2304, 0.2321, 0.0492], ["O", "2i", 0.2803, 0.9076, 0.3477], ["O", "2i", 0.4781, 0.7338, 0.7488]], "relaxed_in": "r²SCAN", "starting_structure": "a calculated one from the Alexandria database"}, "values": {"band_gap_eV": 1.45, "gap_type": "indirect", "least_direct_gap_eV": 1.51, "sizes_of_the_largest_moments_within_atomic_spheres_μB": {"Ag": 0.48}}, "ground_state": {"method": "r²SCAN", "program": "dft", "energy_above_hull_meV_per_atom": 65, "band_gap_eV": 0.33, "magnetic_order": "antiferromagnetic"}, "notes_on_the_results": {"notes": ["The remaining notes are on the crystal's structure and ground state.", "The crystal's relaxation began in space group R-3 with 12 atoms in the primitive cell, and didn't keep that symmetry.", "The crystal lies 65 meV per atom above another structure of this formula, one built by analogy with a form of CuMgS₂O₈, in space group P2_1/c."]}, "run_times": {"this_property": ["HSE06 single point with band energies (24 atoms, 24 k-points, bands at 5 k-points, spin-polarised): 42 s on 16 vCPUs (AMD EPYC)."]}}